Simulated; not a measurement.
{"formula": "Sr2Ni2Ga3", "space_group": "C2/m", "property": "Bader charges", "method": {"name": "r²SCAN, with Bader's analysis of the density", "program": "our DFT code", "known_error": "In our tests on over 100 crystals, our DFT code's and VASP's mean charges of an element differed by 0.01 e in the median, and by about 0.3 e at most, in perchlorates, where our DFT code's match a calculation with all the electrons."}, "notes": ["Sites are numbered by element in the order of the structure's list, and are given only where an element's atoms differ by 0.05 e or more.", "A Bader charge is not an oxidation state: in a salt it's usually smaller, and in an alloy it also counts how the atoms share the space.", "Our own script averages the atoms' charges, and gives any maximum of the density on a bond between two like atoms of a non-metal or metalloid to those atoms.", "Electrons between the atoms, as in an electride, count as an atom's unless the density has a maximum there."], "structure": {"cell": {"a": 11.1, "b": 4.005, "c": 7.492, "beta": 122.23}, "sites": [["Sr", "4i", 0.3649, 0, 0.24], ["Ni", "4i", 0.3809, 0, 0.8022], ["Ga", "2a", 0, 0, 0], ["Ga", "4i", 0.1596, 0, 0.4377]], "relaxed_in": "r²SCAN", "starting_structure": "a calculated one from the Alexandria database"}, "values": {"mean_charges_e": {"Sr": 1.26, "Ni": -0.7, "Ga": -0.38}, "charges_of_unlike_sites_e": {"Ga1": -0.28, "Ga2": -0.42}, "mean_basin_volumes_Å3": {"Sr": 20.1, "Ni": 18.4, "Ga": 21.3}}, "ground_state": {"method": "r²SCAN", "program": "our DFT code", "energy_above_hull_meV_per_atom": 63, "magnetic_order": "none"}, "run_times": {"this_property": ["Our DFT code, r²SCAN single point with Bader charges (7 atoms, 672 k-points): 14 s on 16 vCPUs (AMD EPYC)."]}}